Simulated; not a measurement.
{"material": "amorphous SiO₂/largely crystalline HfO₂ with an oxide layer of 75% Dy and 25% Ba", "family": "dipole layers between amorphous silica and largely crystalline hafnia", "design": {"dopant": "Dy", "codopant": "Ba", "share": 25}, "added_cations_1e14_per_cm2": {"Ba": 1.81, "Dy": 5.44}, "method": "Learned potentials made this structure. NEP89 quenched the two films, and PET-MAD relaxed them, and then, with every mass set to 25 u, melted the middle of the stack at 5000 K, held it at 3200 K for 4.5 ps, cooled it to 1400 K in 9 ps and then to 100 K, and relaxed it. r²SCAN in our DFT code at 500 eV (PAW, Γ point, dipole correction) then relaxed it for up to 12 steps, towards 0.12 eV/Å. Atoms tagged 0 stayed where the potentials put them, and those tagged 2 moved as one body. The undoped stacks' and crystalline oxides' values were calculated beforehand in our DFT code, with the same PAW files. A threshold shift is the vacuum step of a blank, which is the same stack with a layer of HfO₂, less this stack's. The learned potential is poor for open 4f shells, so it melted Y in place of Dy, and only the DFT relaxation tells the two apart. There Dy is trivalent, with its 4f electrons held in the core, so their levels are left out of the gap.", "check_against_measurements": "This method missed its check: for six elements, differences between mean shifts were 0.32 V off, where 0.25 was allowed and predicting no change gives 0.44. That supports a large change's direction, and not its size. The other quantities are unchecked. No measured shift was compared for Ba. Measured with Dy alone, in other stacks: about −0.25 V from a 1 nm cap, of which an unknown share reached the interface (Van Elshocht et al., Journal of Vacuum Science and Technology B 27, 209, 2009).", "limits": "There is no silicon channel, gate metal or fixed charge, and the layer was put at the interface by hand. The potentials have no explicit long-range electrostatics. PET-MAD's energies favour large dipoles more than r²SCAN's do, so it probably exaggerates differences between layers. The slab's free faces can set its gap. The melt's height is fixed by an assumed volume for each oxide, which the added thickness mostly repeats.", "note": "This is one small glass. Its step scatters from glass to glass by 0.6 to 1.2 V, depending on the layer, so only the mean of many is a prediction. A state's shares are as our DFT code divides it among the atoms, and another division would give other shares.", "caution": "Some of these results are doubtful; see the notes after them.", "zero_of_the_shifts": "The blank only adds HfO₂ to HfO₂, which should shift nothing, yet its vacuum step lies 0.26 ± 0.05 V from that of the stack with no layer, for an unknown cause. So the zero of these shifts is unsure by about that much, and those from the blank were mostly more negative than the measured ones.", "threshold_shift_of_all_cells_V": {"mean": -0.667, "standard_error": 0.075, "cells": 128, "mean_from_the_stack_with_no_layer": -0.402}, "r2SCAN": {"vacuum_step_hafnia_less_silica_eV": -0.206, "slab_gap_eV": 3.998, "highest_filled_state_shares": {"O": 0.95, "Si": 0.0, "Hf": 0.04, "Ba": 0.0, "Dy": 0.0}, "lowest_empty_state_shares": {"O": 0.65, "Si": 0.14, "Hf": 0.01, "Ba": 0.03, "Dy": 0.18}, "threshold_shift_V": -1.084, "largest_force_left_eV_per_angstrom": 0.114, "dopants": {"Ba": {"effective_coordination_number": 6.27, "oxygen_bond_angstrom": 2.757, "share_of_its_oxygens_on_Si": 0.77, "share_of_its_oxygens_on_Hf": 0.54}, "Dy": {"effective_coordination_number": 5.03, "oxygen_bond_angstrom": 2.258, "share_of_its_oxygens_on_Si": 0.58, "share_of_its_oxygens_on_Hf": 0.46}}, "Si_O_Si_bridges": 39, "oxygens_on_one_Si": 18, "O_O_bonds": 0}, "structure_from_the_learned_potentials": {"cell_angstrom": [10.5, 10.5, 30.0], "elements": "O Si O Si O O O Si Si Si Si O O O O O O O Si O O O O O O O O Si Si O O O Si Si Si Si O O O O O Si O Si Si O O Si O O O Si Si Si O O Si O O O O O O O O O O Si Si O O Si O O O Hf Hf O O O O Hf Hf O O Hf O O O Hf Hf O Hf O O O O O O Hf Hf Hf O Hf Hf O O O O O O O O O Hf Hf Hf O O O O Hf Hf O O O Hf O O Hf O Hf Hf O Hf O O O O Hf O O O O O Ba O Dy Dy O O O O Dy Dy O O Dy O Ba O Dy O", "tags": "0001110010001000011100110010001011000011000011100001111111001111101111101221112211222212211111211122221112111111111222212222221111212121221222221111111111111111111", "positions_angstrom": [[5.39, 8.342, 6.104], [2.246, 3.444, 6.188], [2.34, 6.485, 8.172], [3.624, 9.157, 10.981], [8.998, 5.518, 10.732], [9.345, 0.571, 12.958], [1.194, 2.421, 5.47], [0.856, 8.887, 6.686], [7.742, 4.532, 10.379], [4.861, 2.137, 6.802], [2.404, 6.354, 6.543], [0.125, 1.775, 7.795], [9.717, 9.576, 10.727], [1.341, 10.381, 6.249], [5.27, 7.155, 8.419], [6.27, 3.005, 6.814], [5.158, 4.375, 8.663], [7.884, 5.762, 14.98], [2.675, 1.601, 10.911], [10.022, 4.404, 15.71], [3.773, 2.955, 5.895], [7.704, 4.504, 8.698], [8.55, 8.43, 12.754], [8.382, 6.224, 17.653], [3.962, 6.274, 6.174], [1.108, 8.76, 8.284], [2.608, 8.202, 10.213], [6.443, 4.4, 7.667], [5.823, 9.786, 6.717], [7.312, 9.922, 6.129], [7.529, 0.477, 10.522], [1.628, 7.661, 5.948], [8.445, 4.215, 15.406], [7.078, 1.838, 11.305], [0.986, 2.712, 8.775], [5.941, 8.342, 9.275], [6.418, 5.698, 6.675], [5.719, 9.681, 8.346], [3.543, 0.229, 10.629], [7.424, 3.787, 16.58], [4.353, 1.982, 8.353], [0.433, 1.247, 6.292], [5.031, 0.62, 6.244], [8.786, 10.09, 6.681], [2.287, 8.177, 16.143], [5.149, 8.506, 10.708], [2.817, 7.591, 14.623], [1.553, 7.498, 9.185], [9.752, 8.802, 6.418], [9.444, 0.815, 5.829], [1.853, 4.984, 5.852], [7.92, 6.905, 16.225], [0.057, 5.082, 10.577], [4.104, 8.396, 13.928], [2.008, 1.574, 12.36], [8.469, 3.056, 14.246], [9.687, 9.556, 12.405], [5.984, 2.519, 10.328], [0.121, 3.906, 9.422], [8.699, 10.322, 8.297], [7.496, 8.389, 9.803], [6.558, 5.35, 11.105], [6.625, 1.462, 12.774], [0.668, 6.528, 10.107], [1.441, 1.649, 9.881], [2.088, 3.343, 7.786], [6.513, 7.588, 16.695], [8.416, 9.854, 9.811], [4.722, 3.04, 9.512], [8.204, 3.081, 11.126], [0.606, 9.172, 13.072], [5.295, 6.881, 6.817], [6.235, 0.532, 20.921], [7.812, 0.54, 24.526], [7.483, 9.29, 22.712], [4.899, 5.57, 20.377], [4.892, 9.485, 20.441], [0.656, 9.552, 18.639], [10.252, 0.545, 24.475], [4.955, 9.297, 22.516], [3.797, 0.87, 20.372], [2.16, 4.356, 19.071], [1.121, 4.04, 23.001], [2.561, 4.039, 24.528], [5.002, 7.545, 24.474], [8.957, 5.791, 24.101], [5.992, 9.352, 18.677], [7.811, 4.04, 24.53], [2.234, 2.29, 22.713], [10.178, 2.306, 20.23], [7.208, 7.582, 18.887], [6.459, 2.441, 18.811], [7.664, 4.037, 18.626], [8.674, 9.044, 18.35], [2.562, 0.54, 24.527], [9.204, 2.582, 18.304], [1.599, 9.676, 15.983], [0.937, 0.455, 20.862], [7.484, 2.292, 22.714], [3.706, 5.79, 24.102], [3.707, 9.289, 24.101], [6.371, 4.042, 23.003], [0.93, 4.038, 20.882], [10.127, 5.884, 20.413], [10.013, 9.258, 20.312], [2.234, 9.29, 22.713], [3.802, 3.74, 20.231], [5.868, 7.552, 20.672], [3.488, 5.912, 19.041], [9.016, 0.594, 20.131], [3.657, 8.087, 16.964], [6.232, 4.069, 20.924], [0.594, 5.529, 18.791], [0.942, 1.895, 14.742], [5.218, 2.291, 20.433], [1.12, 0.541, 23.002], [8.957, 2.291, 24.103], [10.252, 4.046, 24.472], [10.206, 2.298, 22.517], [0.712, 7.608, 20.911], [7.812, 7.54, 24.527], [1.121, 7.541, 22.999], [8.957, 9.29, 24.102], [2.561, 7.539, 24.525], [10.205, 9.3, 22.516], [10.205, 5.799, 22.516], [2.306, 0.224, 19.196], [6.511, 0.39, 16.3], [1.267, 2.195, 18.899], [10.157, 9.152, 16.882], [2.234, 5.789, 22.713], [4.948, 9.757, 16.871], [6.371, 7.541, 23.001], [3.179, 9.007, 19.727], [6.37, 0.54, 23.001], [2.378, 3.934, 17.15], [7.484, 5.79, 22.715], [10.252, 7.546, 24.472], [0.543, 4.554, 12.02], [3.706, 2.29, 24.103], [4.956, 2.296, 22.519], [5.001, 4.045, 24.474], [5.002, 0.542, 24.473], [4.955, 5.799, 22.518], [5.352, 7.483, 13.584], [0.174, 6.611, 14.071], [8.96, 8.014, 15.673], [7.857, 0.699, 18.182], [10.422, 2.606, 13.001], [3.417, 9.062, 12.579], [3.616, 0.432, 17.608], [4.262, 9.737, 14.832], [3.505, 2.982, 10.586], [0.563, 2.739, 16.731], [6.886, 7.224, 12.102], [9.375, 0.423, 16.371], [0.958, 7.373, 16.482], [7.752, 0.973, 14.582], [8.7, 7.426, 20.266], [4.491, 5.576, 16.686], [6.245, 5.647, 18.844], [2.005, 0.128, 14.047], [8.901, 4.196, 20.215]]}, "structure_after_r2SCAN": {"cell_angstrom": [10.5, 10.5, 30.0], "elements": "O Si O Si O O O Si Si Si Si O O O O O O O Si O O O O O O O O Si Si O O O Si Si Si Si O O O O O Si O Si Si O O Si O O O Si Si Si O O Si O O O O O O O O O O Si Si O O Si O O O Hf Hf O O O O Hf Hf O O Hf O O O Hf Hf O Hf O O O O O O Hf Hf Hf O Hf Hf O O O O O O O O O Hf Hf Hf O O O O Hf Hf O O O Hf O O Hf O Hf Hf O Hf O O O O Hf O O O O O Ba O Dy Dy O O O O Dy Dy O O Dy O Ba O Dy O", "tags": "0001110010001000011100110010001011000011000011100001111111001111101111101221112211222212211111211122221112111111111222212222221111212121221222221111111111111111111", "positions_angstrom": [[5.39, 8.342, 6.104], [2.246, 3.444, 6.188], [2.34, 6.485, 8.172], [3.637, 9.162, 10.955], [9.004, 5.506, 10.761], [9.492, 0.666, 12.888], [1.194, 2.421, 5.47], [0.856, 8.887, 6.686], [7.74, 4.528, 10.373], [4.861, 2.137, 6.802], [2.404, 6.354, 6.543], [0.125, 1.775, 7.795], [9.79, 9.628, 10.664], [1.341, 10.381, 6.249], [5.27, 7.155, 8.419], [6.27, 3.005, 6.814], [5.158, 4.375, 8.663], [8.06, 5.731, 14.784], [2.675, 1.63, 10.914], [10.263, 4.281, 15.161], [3.773, 2.955, 5.895], [7.704, 4.504, 8.698], [8.69, 8.527, 12.698], [8.656, 6.188, 17.447], [3.962, 6.274, 6.174], [1.108, 8.76, 8.284], [2.614, 8.201, 10.199], [6.443, 4.4, 7.667], [5.823, 9.786, 6.717], [7.312, 9.922, 6.129], [7.544, 0.469, 10.502], [1.628, 7.661, 5.948], [8.623, 4.183, 15.164], [7.08, 1.825, 11.279], [0.986, 2.712, 8.775], [5.941, 8.342, 9.275], [6.418, 5.698, 6.675], [5.719, 9.681, 8.346], [3.522, 0.24, 10.634], [7.796, 3.772, 16.474], [4.353, 1.982, 8.353], [0.433, 1.247, 6.292], [5.031, 0.62, 6.244], [8.786, 10.09, 6.681], [2.473, 8.044, 16.035], [5.153, 8.534, 10.68], [3.0, 7.469, 14.512], [1.553, 7.498, 9.185], [9.752, 8.802, 6.418], [9.444, 0.815, 5.829], [1.853, 4.984, 5.852], [8.142, 6.864, 16.045], [0.066, 5.076, 10.575], [4.246, 8.332, 13.832], [2.066, 1.663, 12.38], [8.444, 3.006, 14.06], [9.827, 9.656, 12.344], [5.949, 2.472, 10.323], [0.121, 3.906, 9.422], [8.699, 10.322, 8.297], [7.51, 8.391, 9.8], [6.558, 5.371, 11.055], [6.62, 1.397, 12.731], [0.643, 6.536, 10.086], [1.451, 1.655, 9.875], [2.088, 3.343, 7.786], [6.741, 7.538, 16.528], [8.442, 9.855, 9.811], [4.72, 3.042, 9.511], [8.168, 3.078, 11.076], [0.764, 9.277, 12.973], [5.295, 6.881, 6.817], [6.573, 0.454, 20.72], [8.171, 0.468, 24.337], [7.842, 9.218, 22.524], [5.227, 5.498, 20.208], [5.187, 9.423, 20.272], [0.926, 9.499, 18.458], [10.611, 0.472, 24.286], [5.314, 9.224, 22.328], [4.13, 0.804, 20.137], [2.517, 4.271, 18.928], [1.48, 3.967, 22.812], [2.92, 3.966, 24.339], [5.361, 7.472, 24.286], [9.316, 5.718, 23.912], [6.267, 9.273, 18.512], [8.17, 3.967, 24.341], [2.593, 2.217, 22.525], [10.505, 2.22, 20.073], [7.497, 7.512, 18.732], [6.76, 2.373, 18.62], [7.962, 3.964, 18.539], [8.942, 8.981, 18.232], [2.92, 0.466, 24.339], [9.502, 2.519, 18.166], [1.794, 9.542, 15.84], [1.274, 0.389, 20.677], [7.842, 2.219, 22.525], [4.065, 5.717, 23.914], [4.066, 9.216, 23.912], [6.73, 3.969, 22.814], [1.295, 3.994, 20.711], [10.478, 5.78, 20.216], [10.322, 9.163, 20.136], [2.592, 9.218, 22.524], [4.155, 3.664, 20.06], [6.2, 7.478, 20.49], [3.772, 5.858, 18.922], [9.35, 0.524, 19.973], [3.864, 7.98, 16.822], [6.592, 3.997, 20.709], [0.798, 5.219, 18.522], [1.186, 1.85, 14.838], [5.553, 2.207, 20.258], [1.479, 0.468, 22.813], [9.316, 2.218, 23.914], [10.611, 3.973, 24.283], [10.565, 2.225, 22.328], [1.046, 7.512, 20.683], [8.171, 7.467, 24.338], [1.48, 7.468, 22.811], [9.316, 9.217, 23.913], [2.92, 7.466, 24.337], [10.564, 9.227, 22.327], [10.564, 5.726, 22.327], [2.598, 0.15, 19.006], [6.693, 0.329, 16.209], [1.589, 2.148, 18.733], [10.36, 9.1, 16.721], [2.592, 5.716, 22.524], [5.171, 9.661, 16.744], [6.73, 7.468, 22.813], [3.479, 8.945, 19.544], [6.729, 0.467, 22.812], [2.756, 3.895, 16.992], [7.843, 5.717, 22.526], [10.611, 7.473, 24.283], [0.61, 4.572, 11.995], [4.065, 2.217, 23.914], [5.315, 2.223, 22.33], [5.36, 3.972, 24.285], [5.361, 0.469, 24.285], [5.314, 5.726, 22.329], [5.511, 7.454, 13.468], [0.387, 6.698, 13.838], [9.18, 7.963, 15.489], [8.121, 0.625, 18.042], [10.591, 2.707, 13.208], [3.484, 9.018, 12.544], [3.839, 0.374, 17.387], [4.444, 9.666, 14.726], [3.492, 3.014, 10.562], [0.822, 2.918, 16.684], [7.083, 7.203, 12.066], [9.507, 0.314, 16.212], [1.133, 7.251, 16.358], [7.846, 0.916, 14.466], [9.027, 7.294, 20.066], [4.785, 5.495, 16.501], [6.531, 5.577, 18.652], [2.226, 0.146, 14.022], [9.226, 4.108, 20.105]]}, "notes_on_the_results": {"known_limit": "Where our DFT code holds a lanthanide's 4f shell in the core, it uses pslibrary's PAW files with an added f projector. That projector was set by agreement with VASP, so a repeat in VASP isn't wholly independent. "}, "run_times": ["melt and quench of 2 cells with the learned potential PET-MAD, 64 runs (163 atoms): 2,041 to 4,757 s each on 4 vCPUs (AMD EPYC, Intel Xeon).", "r²SCAN relaxation in our DFT code, 128 runs (163 atoms): 119 to 1,450 s each on 16 vCPUs (AMD EPYC, Intel Xeon).", "HSE06 single point in our DFT code, 4 runs (163 atoms): 458 to 1,595 s each on 16 vCPUs (AMD EPYC, Intel Xeon)."]}